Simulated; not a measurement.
{"series": "Ru(cymene)(chd)* → Ru(cyclo[CH2CHCHCHCHCH])(cymene)* + H* (cymene is p-cymene, C10H14) (chd is 1,3-cyclohexadiene, C6H8), on the clean faces of conductors", "what_changes": "the face", "about": "These values are gathered from the members' own records, and the series may have further members that aren't given here. A pair of members is compared in the methods that have both. The methods disagree on it if two put it in opposite orders, each by more than any stated margin, and it's otherwise too close to tell if one is within that margin. Signs are counted likewise. A percentage is null where the mean size is within the margin. Agreement between methods doesn't show that they're right.", "quantities": [{"quantity": "the reaction's energy, in eV", "methods_and_checks": ["Plane-wave PAW DFT. rev-vdW-DF2 made the structures and vibrations, from starts that learned potentials proposed, and r²SCAN+rVV10, optB88-vdW and RPBE are single points on those structures. optB88-vdW is close kin to rev-vdW-DF2, so their agreement shows little, and RPBE has no dispersion, so it binds large fragments too weakly. A star marks what is adsorbed. Each fragment is alone in its cell on a clean face, where a film that grows is crowded and rough. Energies are electronic, with no zero-point energy unless they say so. Against 9 binding energies of H, O and small molecules on Ru, Rh and Ir, derived from measurements, the mean absolute error was 0.33 eV (29% of the mean size) in rev-vdW-DF2, 0.49 (43%) in r²SCAN+rVV10, 0.33 (29%) in optB88-vdW and 0.29 (25%) in RPBE. In rev-vdW-DF2, all of them were too strong. RPBE's error is mostly that of NH₃ and two alkanes, which it binds too weakly or not at all. In rev-vdW-DF2, 7 differences between them of over 0.2 eV (0.61 on average) were 25% off, and 100% had the right sign. So rev-vdW-DF2 missed our pass mark (0.2 eV and 25%, with differences under 50% off and 85% right in sign). Trends between faces are barely tested. No measured case had a halogen, a precursor or a large ligand, or was on Mo or a compound. In all 26 whole reactions that were checked against tabulated enthalpies (of metal halides, carbonyls and RuO₄), all four methods put the way from the gaseous precursor to the film too far uphill, by a mean 1.6 to 1.9 eV a molecule (47% to 57% of the mean size). Their spread doesn't show this error, and how it's shared among the steps is unknown."], "members": [{"member": "Ru(0001)", "note": "Ru(cymene)(chd)* is taken as it lands from the gas, with no full bond from its Ru to the slab. A form with one may be much lower, and may be the one in which it lands on another face. Ru(cyclo[CH2CHCHCHCHCH])(cymene)* has a ring that lies on the slab, and holds its Ru by only one carbon, so it's well on the way to splitting.", "rev-vdW-DF2": -2.55, "r²SCAN+rVV10": -2.85, "optB88-vdW": -2.28, "RPBE": -1.21}, {"member": "Ru(10-11)", "note": "Ru(cymene)(chd)* is taken as it lands from the gas, with no full bond from its Ru to the slab. A form with one may be much lower, and may be the one in which it lands on another face. Ru(cyclo[CH2CHCHCHCHCH])(cymene)* has a ring that lies on the slab, and holds its Ru by only one carbon, so it's well on the way to splitting.", "rev-vdW-DF2": -3.52, "r²SCAN+rVV10": -3.86, "optB88-vdW": -3.17, "RPBE": -2.15}, {"member": "Ru(10-15)", "note": "Ru(cymene)(chd)* has a ring that lies on the slab, and holds its Ru by only one carbon, so it's well on the way to splitting. Ru(cyclo[CH2CHCHCHCHCH])(cymene)* has a ring that lies on the slab, and holds its Ru by only one carbon, so it's well on the way to splitting.", "rev-vdW-DF2": -0.57, "r²SCAN+rVV10": -0.65, "optB88-vdW": -0.54, "RPBE": -0.55}], "agreement": {"margin": 0.05, "all methods but RPBE": {"on_each_member's_sign": {"agree": 3, "disagree": 0}, "on_each_pair's_order": {"agree": 3, "disagree": 0}}, "all methods": {"on_each_member's_sign": {"agree": 3, "disagree": 0}, "on_each_pair's_order": {"agree": 3, "disagree": 0}}, "r²SCAN+rVV10 against rev-vdW-DF2": {"on_each_member's_sign": {"agree": 3, "disagree": 0}, "on_each_pair's_order": {"agree": 3, "disagree": 0}, "mean_difference": -0.24, "mean_absolute_difference_as_percent_of_the_mean_size": 10.8, "mean_absolute_difference_in_changes_between_members_as_percent_of_their_mean_size": 8.8}, "optB88-vdW against rev-vdW-DF2": {"on_each_member's_sign": {"agree": 3, "disagree": 0}, "on_each_pair's_order": {"agree": 3, "disagree": 0}, "mean_difference": 0.217, "mean_absolute_difference_as_percent_of_the_mean_size": 9.8, "mean_absolute_difference_in_changes_between_members_as_percent_of_their_mean_size": 10.8}, "RPBE against rev-vdW-DF2": {"on_each_member's_sign": {"agree": 3, "disagree": 0}, "on_each_pair's_order": {"agree": 3, "disagree": 0}, "mean_difference": 0.91, "mean_absolute_difference_as_percent_of_the_mean_size": 41.1, "mean_absolute_difference_in_changes_between_members_as_percent_of_their_mean_size": 45.8}}}, {"quantity": "the barrier, as the rise from the reactants to the highest of them, the top and the products, in eV", "methods_and_checks": ["Plane-wave PAW DFT. rev-vdW-DF2 made the structures and vibrations, from starts that learned potentials proposed, and r²SCAN+rVV10, optB88-vdW and RPBE are single points on those structures. optB88-vdW is close kin to rev-vdW-DF2, so their agreement shows little, and RPBE has no dispersion, so it binds large fragments too weakly. A star marks what is adsorbed. Each fragment is alone in its cell on a clean face, where a film that grows is crowded and rough. Energies are electronic, with no zero-point energy unless they say so. Against 15 barriers of small molecules on Ru, Rh, Ir and NiAl, derived from measurements (three are those of functionals that match molecular beams, one of them RPBE), the mean absolute error was 0.41 eV (46% of the mean size) in rev-vdW-DF2, 0.50 (55%) in r²SCAN+rVV10, 0.35 (39%) in optB88-vdW and 0.16 (18%) in RPBE. On average rev-vdW-DF2 put the 7 from the gas 0.56 eV (77%) too low, the 5 splittings on the surface 0.29 eV (31%) too low and the 3 recombinations 0.28 eV (22%) too high. In rev-vdW-DF2, 29 differences between them of over 0.2 eV (0.87 on average) were 58% off, and 86% had the right sign. So rev-vdW-DF2 missed our pass mark (0.2 eV and 25%, with differences under 50% off and 85% right in sign). RPBE met it. Trends between faces are barely tested. No measured case had a halogen, a precursor or a large ligand, or was on Mo or a silicide. In all 26 whole reactions that were checked against tabulated enthalpies (of metal halides, carbonyls and RuO₄), all four methods put the way from the gaseous precursor to the film too far uphill, by a mean 1.6 to 1.9 eV a molecule (47% to 57% of the mean size). Their spread doesn't show this error, and how it's shared among the steps is unknown."], "members": [{"member": "Ru(0001)", "note": "Ru(cymene)(chd)* is taken as it lands from the gas, with no full bond from its Ru to the slab. A form with one may be much lower, and may be the one in which it lands on another face. Ru(cyclo[CH2CHCHCHCHCH])(cymene)* has a ring that lies on the slab, and holds its Ru by only one carbon, so it's well on the way to splitting.", "rev-vdW-DF2": 0.79, "r²SCAN+rVV10": 0.9, "optB88-vdW": 0.75, "RPBE": 0.16}, {"member": "Ru(10-11)", "note": "Ru(cymene)(chd)* is taken as it lands from the gas, with no full bond from its Ru to the slab. A form with one may be much lower, and may be the one in which it lands on another face. Ru(cyclo[CH2CHCHCHCHCH])(cymene)* has a ring that lies on the slab, and holds its Ru by only one carbon, so it's well on the way to splitting. ", "rev-vdW-DF2": 0.72, "r²SCAN+rVV10": 0.75, "optB88-vdW": 0.73, "RPBE": 0.28}, {"member": "Ru(10-15)", "note": "Ru(cymene)(chd)* has a ring that lies on the slab, and holds its Ru by only one carbon, so it's well on the way to splitting. Ru(cyclo[CH2CHCHCHCHCH])(cymene)* has a ring that lies on the slab, and holds its Ru by only one carbon, so it's well on the way to splitting.", "rev-vdW-DF2": 0.08, "r²SCAN+rVV10": 0.05, "optB88-vdW": 0.15, "RPBE": 0.2}], "agreement": {"margin": 0.05, "all methods but RPBE": {"on_each_member's_sign": {"agree": 2, "disagree": 0, "too_close_to_tell": 1}, "on_each_pair's_order": {"agree": 2, "disagree": 0, "too_close_to_tell": 1}}, "all methods": {"on_each_member's_sign": {"agree": 2, "disagree": 0, "too_close_to_tell": 1}, "on_each_pair's_order": {"agree": 1, "disagree": 1, "too_close_to_tell": 1}}, "r²SCAN+rVV10 against rev-vdW-DF2": {"on_each_member's_sign": {"agree": 2, "disagree": 0, "too_close_to_tell": 1}, "on_each_pair's_order": {"agree": 3, "disagree": 0}, "mean_difference": 0.0367, "mean_absolute_difference_as_percent_of_the_mean_size": 10.7, "mean_absolute_difference_in_changes_between_members_as_percent_of_their_mean_size": 19.7}, "optB88-vdW against rev-vdW-DF2": {"on_each_member's_sign": {"agree": 3, "disagree": 0}, "on_each_pair's_order": {"agree": 2, "disagree": 0, "too_close_to_tell": 1}, "mean_difference": 0.0133, "mean_absolute_difference_as_percent_of_the_mean_size": 7.5, "mean_absolute_difference_in_changes_between_members_as_percent_of_their_mean_size": 15.5}, "RPBE against rev-vdW-DF2": {"on_each_member's_sign": {"agree": 3, "disagree": 0}, "on_each_pair's_order": {"agree": 1, "disagree": 1, "too_close_to_tell": 1}, "mean_difference": -0.317, "mean_absolute_difference_as_percent_of_the_mean_size": 74.8, "mean_absolute_difference_in_changes_between_members_as_percent_of_their_mean_size": 105.6}}}]}